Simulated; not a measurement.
{"formula": "NaAcO2", "space_group": "I4_1/amd", "property": "spin–orbit splittings at the band edges", "method": {"name": "r²SCAN with spin–orbit coupling", "program": "dft", "known_error": "In our tests on 11 semiconductors with no atom heavier than tellurium, r²SCAN's split-off energies were typically 5% under the measured ones (in Carrier and Wei, arXiv:cond-mat/0403409), while its gaps are usually too narrow, and its spin splittings have had only one test against measurement (Sakano et al., arXiv:1205.3005)."}, "notes": ["The bands, and so the gap, were made self-consistent with spin–orbit coupling, with no atom moved.", "The crystal has an inversion, which with time reversal keeps every level twofold, so no band's spins are split.", "The remaining notes are on the crystal's structure and ground state.", "The gap in r²SCAN is typically 20 to 30% too narrow, by our tests.", "With spin–orbit coupling a gap in r²SCAN is usually too narrow, so it needn't be nearer the real one than the gap without."], "caution": "The crystal's structure or ground state is in some doubt; see the notes after the results.", "structure": {"origin_choice": 2, "cell": {"a": 4.925, "c": 12.052}, "sites": [["Na", "4a", 0, 0.75, 0.125], ["Ac", "4b", 0, 0.25, 0.375], ["O", "8e", 0, 0.25, 0.1614]], "relaxed_in": "r²SCAN", "starting_structure": "a calculated one from the Alexandria database"}, "values": {"r²SCAN_gap_without_the_coupling_eV": 2.71, "r²SCAN_gap_with_the_coupling_eV": 2.41, "valence_top_at": "Γ", "conduction_bottom_at": "Γ", "valence_spin_splitting_meV": 0, "valence_spin_splitting_coefficient_α_eV_Å": 0, "conduction_spin_splitting_meV": 0, "conduction_spin_splitting_coefficient_α_eV_Å": 0}, "ground_state": {"method": "r²SCAN", "program": "dft", "energy_above_hull_meV_per_atom": 0, "magnetic_order": "none"}, "notes_on_the_results": {"notes": ["Without the coupling, neither edge is a threefold level that lies clear of the other bands, so no split-off energy is given.", "The remaining notes are on the crystal's structure and ground state.", "Learned potentials relaxed some other structures of this formula and put them higher, and DFT didn't calculate them, so one may still be lower."]}, "run_times": {"this_property": ["r²SCAN+SOC single point with band energies (8 atoms, 75 k-points, with a search for the band edges over many further k-points): 28 s on 16 vCPUs (Intel Xeon)."]}}